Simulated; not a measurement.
{"formula": "SrNi2V2O8·2H2O", "space_group": "C2/m", "property": "magnetic ground state among collinear orders", "method": {"name": "r²SCAN+U (U = 2.4 eV on Ni and 1 eV on V)", "program": "dft", "known_error": "On oxides and halides with a U in our tests, it told rightly whether a magnet has a net moment or is an antiferromagnet in 158 of 184, missed measured ordered moments by 0.3 μB on average, and gave an order to 10 of 11 that really have none. Its competing phases and elements may have used any of our builds. Put on one zero, their energies agreed within 0.13 meV per atom in nine of ten, but about one magnetic run in fifty ended in another state."}, "notes": ["The moments are spins alone, and a site's is that within a sphere whose radius is about 0.4 of its atom's shortest bond.", "A label such as O1 counts that element's sites, in the structure's order.", "In our tests on oxides of divalent Mn or Ni, the gap in r²SCAN with a U was mostly too narrow, by up to 1.8 eV."], "caution": "Some of these results are doubtful; see the notes after them.", "structure": {"cell": {"a": 9.305, "b": 6.143, "c": 7.59, "beta": 114.76}, "sites": [["Sr", "2a", 0, 0, 0], ["Ni", "4f", 0.25, 0.25, 0.5], ["V", "4i", 0.4181, 0, 0.2274], ["O", "4i", 0.1816, 0, 0.6357], ["O", "4i", 0.2865, 0, 0.9934], ["O", "4i", 0.3043, 0, 0.3608], ["O", "8j", 0.0324, 0.2692, 0.2727], ["H", "4i", 0.0747, 0, 0.6279], ["H", "4i", 0.2443, 0, 0.7851]], "relaxed_in": "r²SCAN+U (U = 2.4 eV on Ni and 1 eV on V)", "starting_structure": "a calculated one from the Open Quantum Materials Database"}, "values": {"magnetic_order": "antiferromagnetic", "kind_of_order_is_decided_in_this_method": false, "net_moment_μB_per_formula_unit": 0.0, "site_moments_μB": {"Ni": [1.7, -1.7], "O1": [0.03, -0.03], "O3": [0.05, -0.05]}, "list_of_orders": [{"order": "the ground state's order (spins opposed in none of the Ni–Ni pairs at 3.07 Å, all at 4.65 Å and all at 7.05 Å)", "energy_meV_per_magnetic_atom": -0.4}, {"order": "spins opposed in none of the Ni–Ni pairs at 3.07 Å, all at 4.65 Å and none at 7.05 Å", "energy_meV_per_magnetic_atom": -0.3}, {"order": "spins opposed in none of the Ni–Ni pairs at 3.07 Å, none at 4.65 Å and all at 7.05 Å", "energy_meV_per_magnetic_atom": -0.1}, {"order": "parallel spins", "energy_meV_per_magnetic_atom": 0}, {"order": "spins opposed in all of the Ni–Ni pairs at 3.07 Å, none at 4.65 Å and none at 7.05 Å", "energy_meV_per_magnetic_atom": 1.0}]}, "ground_state": {"method": "r²SCAN+U", "program": "dft", "energy_above_hull_meV_per_atom": 3}, "notes_on_the_results": {"notes": ["By their coarse meshes of k-points, the list's energies can be several meV off.", "The magnetic order is undecided, since the lowest states are too close to rank with confidence. One of them has a net moment of 4.0 μB per formula unit, and the values are for another. Spins are parallel out to 3.07 Å, and opposed in all of the Ni–Ni pairs at 4.65 Å and in all at 5.57 Å. The spins form alternating (100) layers, 4.2 Å apart.", "This is the lowest state found from 11 collinear starts. The list's distances and energies, per Ni, are from rougher runs with fewer k-points, on the structure relaxed from parallel spins. With the full k-points, and relaxed only where that promised a gain, this state lies 0.4 meV per Ni below parallel spins. Relaxing this order promised next to no gain, so its structure is the one to which the parallel start relaxed. The gap depends on the order: in r²SCAN+U and on the same k-points, another state, with a net moment of 4.0 μB per formula unit, has a gap that is 0.19 eV narrower. In the rougher runs, an opposed order at +1.0 meV per Ni has a gap in r²SCAN+U that is 0.38 eV wider than parallel spins'. The list leaves out further states, from +0.2 up."]}}